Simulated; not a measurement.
{"formula": "C16H17N", "space_group": "P2_1", "property": "Bader charges", "method": {"name": "r²SCAN+rVV10, with Bader's analysis of the density", "program": "our DFT code", "known_error": "In our tests on over 100 crystals, our DFT code's and VASP's mean charges of an element differed by 0.01 e in the median, and by about 0.3 e at most, in perchlorates, where our DFT code's match a calculation with all the electrons."}, "notes": ["Sites are numbered by element in the order of the structure's list, and are given only where an element's atoms differ by 0.05 e or more.", "A Bader charge is not an oxidation state: in a salt it's usually smaller, and in an alloy it also counts how the atoms share the space.", "Our own script averages the atoms' charges, and gives any maximum of the density on a bond between two like atoms of a non-metal or metalloid to those atoms.", "The remaining notes are on the crystal's structure and ground state.", "In a crystal of molecules, the gap in r²SCAN+rVV10 was typically 35 to 45% narrower than by G₀W₀ in our tests."], "structure": {"cell": {"a": 7.633, "b": 8.63, "c": 9.474, "beta": 98.39}, "sites": [["C", "2a", 0.004, 0, 0.3395], ["C", "2a", 0.034, 0.8185, 0.6941], ["C", "2a", 0.1172, 0.2577, 0.3863], ["C", "2a", 0.1389, 0.0978, 0.4027], ["C", "2a", 0.1463, 0.5609, 0.7421], ["C", "2a", 0.1656, 0.7202, 0.76], ["C", "2a", 0.1899, 0.1858, 0.9157], ["C", "2a", 0.2451, 0.1041, 0.0407], ["C", "2a", 0.2832, 0.1734, 0.8003], ["C", "2a", 0.2814, 0.6374, 0.2854], ["C", "2a", 0.3065, 0.03, 0.4749], ["C", "2a", 0.3953, 0.0108, 0.0497], ["C", "2a", 0.4334, 0.0802, 0.8088], ["C", "2a", 0.4643, 0.5626, 0.3154], ["C", "2a", 0.4781, 0.0652, 0.4231], ["C", "2a", 0.489, 0.9995, 0.9351], ["H", "2a", 0.0193, 0.8756, 0.3529], ["H", "2a", 0.0495, 0.9428, 0.706], ["H", "2a", 0.0733, 0.259, 0.9079], ["H", "2a", 0.1714, 0.1127, 0.1297], ["H", "2a", 0.2207, 0.3336, 0.4371], ["H", "2a", 0.2103, 0.622, 0.3767], ["H", "2a", 0.2032, 0.5853, 0.1918], ["H", "2a", 0.2486, 0.484, 0.793], ["H", "2a", 0.2389, 0.2345, 0.7016], ["H", "2a", 0.282, 0.7675, 0.825], ["H", "2a", 0.2964, 0.9134, 0.517], ["H", "2a", 0.2942, 0.7613, 0.2661], ["H", "2a", 0.3957, 0.4244, 0.0573], ["H", "2a", 0.4386, 0.9447, 0.1459], ["H", "2a", 0.4253, 0.472, 0.5714], ["H", "2a", 0.4462, 0.4372, 0.3319], ["H", "2a", 0.4784, 0.1463, 0.3355], ["N", "2a", 0.4383, 0.1315, 0.5555]], "relaxed_in": "r²SCAN+rVV10", "starting_structure": "a measured one from the Crystallography Open Database"}, "values": {"mean_charges_e": {"C": 0.02, "H": 0.04, "N": -1.03}, "charges_of_unlike_sites_e": {"C1": -0.06, "C2": -0.05, "C3": -0.05, "C4": -0.02, "C5": -0.05, "C6": -0.05, "C7": -0.05, "C8": -0.05, "C9": -0.06, "C10": -0.02, "C11": 0.25, "C12": -0.05, "C13": -0.04, "C14": 0.39, "C15": 0.23, "C16": -0.06, "H1": 0.04, "H2": 0.06, "H3": 0.05, "H4": 0.07, "H5": 0.05, "H6": 0.01, "H7": 0.02, "H8": 0.05, "H9": 0.06, "H10": 0.06, "H11": 0.06, "H12": 0.02, "H13": 0.05, "H14": 0.04, "H15": 0.06, "H16": 0.0, "H17": 0.05}, "mean_basin_volumes_Å3": {"C": 10.8, "H": 6.7, "N": 11.9}}, "ground_state": {"method": "r²SCAN+rVV10", "program": "our DFT code", "energy_above_hull_meV_per_atom": 169, "magnetic_order": "none"}, "notes_on_the_results": {"notes": ["The basins leave out 3% of the cell, where the density is under 0.001 electrons per bohr³.", "The remaining notes are on the crystal's structure and ground state.", "Its volume ends 6% smaller than in the measured structure from which it began. The calculation leaves out thermal and zero-point expansion."]}, "run_times": {"this_property": ["Our DFT code, r²SCAN+rVV10 single point with Bader charges (68 atoms, 60 k-points): 49 s on 16 vCPUs (Intel Xeon)."]}}